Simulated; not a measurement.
{"molecule": "BiF", "what": "The cross section and rate for the ionisation of bismuth monofluoride by electrons, with its polarisability, in the gas", "formula": "BiF", "about": "Each species is calculated as one molecule in vacuum, in its lowest form found. Molecules are chosen to fill series, and some have never been made.", "series": ["The ions of MF, in the gas", "The ions of BiX, in the gas", "The ions of BiFₙ, in the gas"], "method": {"structure": "The lowest form found of the neutral, a triplet, from starts that the learned potential OrbMol-v2 proposed. It was relaxed in ωB97X-D3(BJ), in PySCF.", "cross_section": "The binary-encounter-Bethe (BEB) model of Kim and Rudd (Phys. Rev. A 50, 3954), a formula with no fitted constant, on the binding and kinetic energies of Hartree–Fock orbitals from PySCF 2.15.1. Those are in def2-TZVP. The level with the largest share (93%) of the orbital that ωB97X-D3(BJ)'s ion lacks is moved to ωB97M-V's vertical ionisation energy, as is any that lies above that, and the others keep Hartree–Fock's energies, which are often too deep. The rates depend strongly on those levels, so they're rougher than the peak. It's the total over all the ions that a collision gives, but leaves out excitation followed by autoionisation. Orbitals of like energies are listed together. Atoms beyond Ne have that basis uncontracted, and SBKJC core potentials, after Huo and Kim (Chem. Phys. Lett. 319, 576). Ionisation from those cores is left out.", "on_G₀W₀'s_levels": "The same sum, on ωB97X-D3(BJ)'s orbitals in that basis, with their binding energies from PySCF's G₀W₀ (density-fitted, by analytic continuation), and with no level moved. Each estimates a band of the photoelectron spectrum, without spin–orbit coupling, though beyond about 20 eV a real band often breaks up into satellites. Levels that DFT puts deeper than 40 eV only keep DFT's energies, and are marked so. A level's make-up is Löwdin's, in the free atoms' orbitals. Each spin has levels of its own, which only roughly stand for the ion's multiplets.", "dipole_and_polarisability": "ωB97M-V without its VV10 term, in PySCF, with all electrons in x2c-TZVPPall and diffuse functions. The polarisability is the electronic part alone, from the dipole in small static fields."}, "checks_against_measurements": ["On 13 measured peak cross sections of main-group molecules (etchants, CO2 and halides of Si, Ga, Ge and Sn), BEB on Hartree–Fock's levels is off by a mean of 1.54 Å² (20.6%), and it misses the limits that were set beforehand (20% in values, 50% in their differences, and 85% of those with the right sign). Its mean signed error is -9.8%, and its largest is 3.71 Å². Its differences between related molecules are 38% off, and 10 of the 11 that are clearly not zero have the right sign. On those 13, BEB on G₀W₀'s levels is off by 22.7%, and misses the limits too. On 7 more (alcohols, oxides of nitrogen and C2H2), which are too few to judge, the two are off by 12.5% and 20.6%, or 16.1% and 19.5% with a rough value for SiMe4.", "The rates, and the cross sections away from the peak, aren't checked.", "On 240 measured photoelectron bands up to 20 eV, of 50 small closed-shell molecules with no metal (matched in order), G₀W₀ is off by a mean of 0.24 eV (1.6%) and at most 1.0 eV, which passes the limit of 3% that was set beforehand. On 58 measured first bands of closed shells, many with heavy atoms, G₀W₀ is off by a mean of 0.15 eV (1.3%) and at most 0.5 eV, which passes the limit of 3% that was set beforehand. Radicals' aren't checked.", "On 16 measured polarisabilities (of hydrides, halides, three metallocenes and OsO4), ωB97M-V is off by a mean of 0.31 Å³ (3.6%), which passes the limit of 6% that was set beforehand, as do its trends. It had no case like this one, so this counts as unchecked."], "vertical_ionisation_energy_eV": {"ωB97M-V": 8.38, "PBE0-D3(BJ)": 8.46, "r²SCAN-D4": 8.49, "B2GP-PLYP-D3(BJ)": 8.35, "CCSD(T)": 8.36}, "Hartree–Fock_orbitals_[binding_eV,kinetic_eV,electrons]": [[8.9, 13.3, 2, "moved to the ionisation energy"], [13.9, 46.8, 1], [15.0, 64.1, 1], [15.4, 79.7, 2], [16.1, 80.0, 2], [18.8, 38.2, 1], [21.7, 20.4, 1], [40.4, 103.9, 2], [713.3, 1013.5, 2]], "BEB_cross_section_Å²": {"10 eV": 0.529, "12 eV": 1.14, "15 eV": 1.86, "20 eV": 3.01, "30 eV": 4.49, "50 eV": 5.44, "70 eV": 5.53, "100 eV": 5.25, "200 eV": 4.1, "500 eV": 2.41, "1000 eV": 1.46}, "its_peak": {"eV": 64, "Å²": 5.55}, "BEB_rate_coefficient_for_Maxwellian_electrons_m³_per_s": {"kT = 2 eV": {"value": 5.4e-16, "with_the_methods'_highest_and_lowest_ionisation_energies": [5e-16, 5.5e-16]}, "kT = 3 eV": {"value": 2.9e-15, "with_the_methods'_highest_and_lowest_ionisation_energies": [2.8e-15, 3e-15]}, "kT = 5 eV": {"value": 1.3e-14, "with_the_methods'_highest_and_lowest_ionisation_energies": [1.3e-14, 1.3e-14]}, "kT = 10 eV": {"value": 5.1e-14, "with_the_methods'_highest_and_lowest_ionisation_energies": [4.9e-14, 5.1e-14]}}, "on_G₀W₀'s_levels": {"G₀W₀_levels_[binding_eV,kinetic_eV,electrons,make-up]": [[8.7, 15.9, 2, "92% Bi 6p"], [13.2, 62.6, 1, "68% F 2p"], [13.4, 79.1, 2, "95% F 2p"], [13.7, 68.1, 1, "76% F 2p"], [13.8, 78.7, 2, "93% F 2p"], [18.0, 24.4, 1, "77% Bi 6s, 20% F 2p"], [19.5, 18.5, 1, "85% Bi 6s"], [34.4, 104.2, 2, "92% F 2s"], [672.0, 1012.9, 2, "100% F 1s", "DFT's"]], "BEB_cross_section_Å²": {"10 eV": 0.371, "12 eV": 0.904, "15 eV": 1.7, "20 eV": 2.98, "30 eV": 4.61, "50 eV": 5.73, "70 eV": 5.87, "100 eV": 5.61, "200 eV": 4.41, "500 eV": 2.6, "1000 eV": 1.58}, "its_peak": {"eV": 66, "Å²": 5.88}, "BEB_rate_coefficient_for_Maxwellian_electrons_m³_per_s": {"kT = 2 eV": 4.2e-16, "kT = 3 eV": 2.5e-15, "kT = 5 eV": 1.2e-14, "kT = 10 eV": 5.1e-14}, "agreement": "Its first level, at 8.66 eV, is 1% above ωB97M-V's vertical ionisation energy without its spin–orbit shift. Its peak is 6% above that on Hartree–Fock's levels, and its rate at kT = 3 eV is 14% below theirs."}, "in_ωB97M-V": {"dipole_moment_D": 3.23, "mean_polarisability_Å³": 6.79}, "atoms_in_ωB97X-D3(BJ)_Å": "Bi 0.000 0.000 0.000; F 1.495 -0.187 -1.353", "run_times": ["ωB97X-D3(BJ) relaxations of a neutral species, with its vibrations, and its single points in four functionals and with spin–orbit coupling, and its ions at that structure, its Hartree–Fock orbitals and its dipole in small fields, in PySCF (2 atoms): 160 s on 4 vCPUs (AMD EPYC).", "ωB97X-D3(BJ) single points of a neutral and its cation, with the neutral's Hartree–Fock orbitals and G0W0 levels, in PySCF (2 atoms): 15 s on 4 vCPUs (AMD EPYC)."]}